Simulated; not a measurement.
{"formula": "LaCoPO", "space_group": "P4/nmm", "property": "magnetocrystalline anisotropy and orbital moments", "method": {"name": "r²SCAN with spin–orbit coupling, in the projected form, by second variation, summed by tetrahedra", "program": "dft", "known_error": "On 20 ferromagnetic metals in our tests, given their measured structures and orders, it had the measured easy direction for 16 and the anisotropy constant within a factor of two for 10, but another order can reverse its sign. r²SCAN has no unique form for spins that can tilt. On 60 random magnets with small cells, in the DFT code but with smearing, older PAW data and coarser k-meshes, the spin–orbit part in its multicollinear form, which we trust less, differed from the projected form's by a median of 21%, and had the other sign for 6. In the projected form, second variation came within 10% of self-consistent runs for 56 of the 58 of those that had both."}, "notes": ["These values belong to the calculated collinear order, which may well not be the real one, and another order would have others.", "The anisotropy is for 0 K, and includes the dipolar energy. We haven't tested the orbital moments against measurements.", "The remaining notes are on the crystal's structure and ground state.", "r²SCAN can give a metal moments that are too large, or that the real one lacks, and can choose the wrong order."], "caution": "The crystal's structure or ground state is in some doubt; see the notes after the results.", "values": {"anisotropy_constant_MJ_per_m3": -0.16, "anisotropy_energy_meV_per_magnetic_atom": -0.067, "easy_plane_at_right_angles_to": "c", "direction_is_clear_of_the_k_point_error": true, "spin_magnetisation_T": 0.11, "orbital_moments_μB": {"spins along c": {"Co": 0.015}, "spins along a": {"Co": 0.013}}}, "measured": ["Measured: saturation moment per atom 0.075 μB (1111-type tetragonal, powder, 5 K, SQUID dc magnetization).", "Measured: saturation moment per atom 0.0825 μB (tetragonal ZrCuSiAs type (1111), powder, 2 K, SQUID magnetometry)."], "structure": {"origin_choice": 2, "cell": {"a": 3.942, "c": 8.415}, "sites": [["La", "2c", 0.25, 0.25, 0.3481], ["Co", "2a", 0.75, 0.25, 0], ["P", "2c", 0.25, 0.25, 0.8775], ["O", "2b", 0.75, 0.25, 0.5]], "relaxed_in": "r²SCAN", "starting_structure": "a calculated one from the Materials Project"}, "ground_state": {"method": "r²SCAN", "program": "dft", "energy_above_hull_meV_per_atom": 0, "magnetic_order": "ferromagnetic", "kind_of_order_is_decided_in_this_method": false}, "notes_on_the_results": {"notes": ["Spin–orbit coupling is added to the collinear state by second variation. In r²SCAN the spin moments within atomic spheres are Co 0.66 μB.", "The spins lie in the plane at right angles to c. Along c they cost 0.067 meV per magnetic atom more, so K = −0.164 MJ/m³, to within about 0.035 from the k-points and how they are summed.", "In meV per magnetic atom, the energy along a less that along c is made of −0.070 from spin–orbit coupling in second variation with smearing, +0.007 from removing the smearing and −0.005 from the dipolar fields between the atoms (without a sample's shape). Half the change in each element's spin–orbit energy is La −0.009, Co −0.060, P +0.002, O +0.000. That splits what two elements cause together equally between them, and would add up to the first part if second order were exact.", "Orbital moments are means over a site's atoms, projected on orthogonalised (Löwdin) atomic orbitals, in second variation, and positive where parallel to the atom's spin.", "The anisotropy field 2|K|/M would be 3.75 T, but no field, magnetic hardness or energy product is given as a value where μ₀M is under 0.2 T.", "The dipolar part is summed over the spin density of the run without spin–orbit coupling. It leaves out each atom's field on itself, taking an atom to be all the points that lie nearest to it. With touching spheres as the atoms, it would be −0.004 meV per magnetic atom, in place of −0.005.", "In its projected form, r²SCAN sees the spin density only along the direction that is being tested, so a tilt of the spins away from that direction has no exchange field.", "The finest k-mesh has 3,456 points. The directions' energies are summed on it by tetrahedra, which have no smearing but converge more slowly with the k-mesh. The density, the spin and orbital moments and the elements' shares have a Gaussian smearing of 0.1 eV. The PAW data and the cutoff, of 594 eV, are the defaults of the DFT code.", "The remaining notes are on the crystal's structure and ground state.", "The magnetic order is undecided, since the lowest states are too close to rank with confidence."]}, "run_times": {"this_property": ["r²SCAN single point (8 atoms, 432 k-points, spin-polarised): 20 s on 4 vCPUs (Intel Xeon).", "NumPy and SciPy, dipolar sum over the spin density: 4 s on 4 vCPUs (Intel Xeon).", "r²SCAN single point with force-theorem magnetic anisotropy, continued from the converged state (8 atoms, 432 k-points, 3,456-point k-mesh for the non-self-consistent bands, spin-polarised): 2.3 min on 4 vCPUs (Intel Xeon).", "Together these used 11 vCPU-minutes."]}}